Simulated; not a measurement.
{"formula": "PtCuAu2", "space_group": "P4mm", "property": "plasma frequency and Fermi velocity", "method": {"name": "r²SCAN", "program": "The DFT code and BoltzTraP2 26.3.1", "known_error": "In our tests on 28 metals, its plasma frequencies missed the measured ones by 13% in the median and were mostly too high, most of all in the magnets Fe and FeSn, at 1.7 and 2.6 times the measured."}, "notes": ["BoltzTraP2 interpolated the bands from 288 irreducible k-points. The sums over the Fermi surface are at 300 K, without spin–orbit coupling. The plasma frequency is Drude's, unscreened. All electrons are taken to have one mean free path λ, which isn't calculated. Correlations that make electrons heavier are left out."], "values": {"plasma_frequency_eV": 6.9, "rms_fermi_velocity_1e5_m_per_s": 9.13, "resistivity_times_mean_free_path_1e-16_ohm_m2": 9.69, "lowest_plasma_frequency_eV": 6.74, "highest_plasma_frequency_eV": 6.98, "resistivity_times_mean_free_path_along_best_axis_1e-16_ohm_m2": 9.05, "resistivity_times_mean_free_path_along_worst_axis_1e-16_ohm_m2": 11.3}, "structure": {"cell": {"a": 2.856, "c": 7.566}, "sites": [["Pt", "1a", 0, 0, 0], ["Cu", "1b", 0.5, 0.5, 0.2164], ["Au", "1a", 0, 0, 0.4488], ["Au", "1b", 0.5, 0.5, 0.7312]], "relaxed_in": "r²SCAN", "starting_structure": "a calculated one from the Alexandria database"}, "ground_state": {"method": "r²SCAN", "program": "dft", "energy_above_hull_meV_per_atom": 33, "magnetic_order": "none"}, "notes_on_the_results": {"notes": ["The plasma frequency is 6.98 eV in the ab plane and 6.74 along c, with a root mean square of 6.90. On their own k-mesh, these sums have 0.34 states per eV and atom at the Fermi level.", "The resistivity times λ is 9.05 × 10⁻¹⁶ Ω m² in the ab plane and 11.3 along c, with a harmonic mean of 9.69."]}, "run_times": {"this_property": ["r²SCAN single point with band energies, 3 runs (4 atoms, 726 k-points): from 17 s (bands at 126 k-points) to 24 s (bands at 288 k-points) on 4 vCPUs (AMD EPYC), summing to 62 s.", "BoltzTraP2, band interpolation and Boltzmann transport, 2 runs (4 atoms, 5 bands): 8 s (288 irreducible k-points) and 13 s (126 irreducible k-points) on 4 vCPUs (AMD EPYC).", "Together these used 5.5 vCPU-minutes."]}}